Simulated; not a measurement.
{"formula": "BaSc(BO3)2", "space_group": "R-3", "property": "band gap", "method": {"name": "HSE06, without phonons or spin–orbit coupling", "program": "dft", "known_error": "In our tests HSE06 and r²SCAN disagreed on which magnets are half-metals, as on Co₂MnSi and Co₂FeSi, and we have no test of one spin's gap against measurement."}, "notes": ["HSE06 exaggerates a metal's splitting of the spins, and can make a half-metal of one that really has no such gap, or no moments.", "The calculation keeps the crystal's symmetry, so it could miss a gap that needs orbitals or charges to order, or atoms to pair.", "The remaining notes are on the crystal's structure and ground state.", "r²SCAN can give a metal moments that are too large, or that the real one lacks, and can choose the wrong order."], "caution": "The crystal's structure or ground state is in some doubt; see the notes after the results.", "structure": {"cell": {"a": 5.179, "c": 16.918}, "sites": [["Ba", "3a", 0, 0, 0], ["Sc", "3b", 0, 0, 0.5], ["B", "6c", 0, 0, 0.2395], ["O", "18f", 0.0334, 0.4767, 0.9081]], "relaxed_in": "r²SCAN", "starting_structure": "a calculated one from the Alexandria database"}, "values": {"band_gap_eV": 0.0, "gap_of_one_spin_eV": 7.13, "sizes_of_the_largest_moments_within_atomic_spheres_μB": {"O": 0.12}}, "ground_state": {"method": "r²SCAN", "program": "dft", "energy_above_hull_meV_per_atom": 78, "band_gap_eV": 0.0, "magnetic_order": "ferromagnetic", "kind_of_order_is_decided_in_this_method": false}, "notes_on_the_results": {"notes": ["It is a half-metal in HSE06: the majority spin has a gap of 7.13 eV, with the Fermi level about 1.0 eV above the gap's lower edge.", "In r²SCAN it is a half-metal too.", "The remaining notes are on the crystal's structure and ground state.", "The magnetic order is undecided, since a rougher run with opposed spins, which are slight within the atomic spheres, ended near or below parallel spins and wasn't followed up.", "The crystal's carriers and moments are those of holes in its anions' p bands. A functional without exact exchange spreads such holes too far, and so can a hybrid on the same symmetric structure. A real crystal would probably trap them, on single anions or in bonds between two, and not be a magnetic metal."]}, "run_times": {"this_property": ["HSE06 single point with band energies (10 atoms, 128 k-points, bands at 6 k-points, spin-polarised): 48 s on 16 vCPUs (Intel Xeon)."]}}